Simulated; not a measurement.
{"formula": "KNb3O6(SeO3)2", "space_group": "Pbcm", "property": "orbital make-up of the electronic states", "method": {"name": "r²SCAN, with Löwdin's projections of the states", "program": "our DFT code", "known_error": "In our tests on 61 crystals, our DFT code and VASP agreed within 0.05 eV on a centre and 1 point on a share nine times in ten, but another choice of orbitals often changes a share by 10 to 60% of itself, and typically moves a centre by 0.1 eV, or by 0.3 for an early metal's d and 0.7 for a metal's p."}, "notes": ["Our DFT code projects the states on free atoms' orbitals, made orthogonal by Löwdin's method, and our own script averages over energy, so counts and shares are approximate.", "A shell's centre is the mean energy of the middle 80% of its filled states, over all its element's atoms, and its marks are the means around their 10% and 90% points. Its count includes its share of the bonds, so a formally empty shell has one too.", "What a shell has below the lowest energy that is counted, as in the 2s bands of N, O and F, is left out, so its count can be short.", "Energies are from the valence-band top, and states are counted down to −12 eV, or −17 for K 3p. A shell may have gaps between its marks, so its centre is a mean and needn't be a level. Weight in a distant band can pull a mark far out, and the centre too.", "The shares of the highest filled and the lowest empty state are means over any states that are degenerate with them. Those within 0.3 eV can differ, since a flatter band nearby can outweigh that state.", "The rest of the states lies in shells that aren't named, such as most elements' outer s, or in no orbital, as between the atoms. Most metals' empty p shells aren't projected on, so their neighbours' counts and shares take in part of that weight.", "These states are calculated without spin–orbit coupling, which would split Se 4p.", "The remaining notes are on the crystal's structure and ground state.", "The gap in r²SCAN is typically 20 to 30% too narrow, by our tests."], "structure": {"cell": {"a": 3.981, "b": 14.912, "c": 17.287}, "sites": [["K", "4d", 0.2071, 0.0685, 0.25], ["Nb", "4d", 0.2631, 0.7894, 0.25], ["Nb", "8e", 0.2584, 0.6482, 0.0669], ["Se", "8e", 0.4104, 0.0817, 0.6013], ["O", "4c", 0.6859, 0.25, 0], ["O", "4d", 0.1904, 0.2977, 0.25], ["O", "8e", 0.1916, 0.1419, 0.0675], ["O", "8e", 0.3037, 0.5669, 0.5289], ["O", "8e", 0.3071, 0.6039, 0.673], ["O", "8e", 0.3134, 0.7034, 0.168], ["O", "8e", 0.3204, 0.5259, 0.128]], "relaxed_in": "r²SCAN", "starting_structure": "a calculated one from the Materials Project"}, "values": {"filled_shells": {"K 3p": {"electrons_per_atom": 6.0, "centre_eV": -11.49, "lower_mark_eV": -11.6, "upper_mark_eV": -11.4}, "Nb 4d": {"electrons_per_atom": 2.5, "centre_eV": -3.54, "lower_mark_eV": -5.7, "upper_mark_eV": -1.8}, "Se 4p": {"electrons_per_atom": 2.0, "centre_eV": -4.79, "lower_mark_eV": -6.0, "upper_mark_eV": -1.0}, "O 2p": {"electrons_per_atom": 4.8, "centre_eV": -2.38, "lower_mark_eV": -5.4, "upper_mark_eV": -0.5}}, "shares_within_0.3_eV_of_the_valence_band_top_percent": {"O 2p": 87, "Se 4p": 5, "Nb 4d": 1, "the rest": 7}, "shares_within_0.3_eV_of_the_conduction_band_bottom_percent": {"Nb 4d": 83, "O 2p": 7, "Se 4p": 5, "the rest": 5}, "shares_of_the_highest_filled_state_percent": {"O 2p": 86, "Se 4p": 6, "Nb 4d": 1, "the rest": 7}, "shares_of_the_lowest_empty_state_percent": {"Nb 4d": 84, "Se 4p": 5, "O 2p": 5, "the rest": 5}}, "ground_state": {"method": "r²SCAN", "program": "our DFT code", "energy_above_hull_meV_per_atom": 0, "magnetic_order": "none"}, "notes_on_the_results": {"notes": ["The highest energy at which K 3p holds most of the states is −11.44 eV, and the next band begins 0.50 eV above that."]}, "run_times": {"this_property": ["Our DFT code, r²SCAN single point with density of states (72 atoms, 63 k-points, 224-point k-mesh for the density of states): 6.0 min on 16 vCPUs (AMD EPYC)."]}}